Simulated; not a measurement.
{"formula": "LiNiH3", "space_group": "Pm-3m", "property": "surface energy and work function", "of": {"face": "(1 1 1)", "terminations": ["LiH3, with Ni at 0.93 Å beneath it as cut", "Ni, with LiH3 at 0.93 Å beneath it as cut"]}, "method": {"name": "r²SCAN on a slab", "program": "dft", "known_error": "In our r²SCAN tests, work functions were 0.2 eV too low on average and up to 0.7 (37 faces of 16 crystals), and five elements' mean surface energies within 21% of measurement; compounds' are untested."}, "notes": ["The slab has no spin, so any moment that Ni would take up at the face is left out.", "The surface stress is rough: in our test on one face of a metal, it went from 0.8 to 1.9 N/m with the mesh and the thickness.", "The cut breaks 33.5 Li–H (2.27 Å) and 16.7 Ni–H (1.61 Å) bonds per nm², for the two new faces together.", "The slab's two sides differ, so its energy and stress are their means, and any pair of numbers is in the order of the terminations.", "The slab is bare and stoichiometric. A learned potential (PET-OMat) chose its cut and starting positions, from which r²SCAN relaxed it, with its middle held. A reconstruction may have been missed, and no other thickness was tried."], "structure": {"cell": {"a": 3.216}, "sites": [["Li", "1a", 0, 0, 0], ["Ni", "1b", 0.5, 0.5, 0.5], ["H", "3c", 0, 0.5, 0.5]], "relaxed_in": "r²SCAN", "starting_structure": "a calculated one from the Materials Cloud three-dimensional crystals database, as copied in the data set Massive Atomic Diversity", "slab": {"atoms": 60, "thickness_A": 11.1, "surface_cell": {"a": 4.55, "b": 7.88, "gamma": 90.0}}}, "values": {"mean_surface_energy_J_per_m2": 1.3, "work_function_eV": [3.66, 4.44], "mean_tensile_surface_stress_averaged_over_directions_N_per_m": 0.8, "outer_atoms_move_out_from_slab_middle_A": [{"H": -0.04, "Li": -0.14}, {"Ni": -0.83}]}, "ground_state": {"method": "r²SCAN", "program": "dft", "energy_above_hull_meV_per_atom": 0, "magnetic_order": "none"}, "notes_on_the_results": {"notes": ["Relaxing doubles the face's cell.", "Another cut of this face gives 1.31 J/m²."]}, "run_times": {"this_property": ["The learned potential PET-OMat, first guess at the structure, which DFT may not use (5 atoms): 8 s on 4 vCPUs (AMD EPYC).", "The learned potential PET-OMat, screening and relaxations of candidate slabs, 3 runs (at most 112 atoms): from 42 s (1 face) to 4.3 min (7 faces) on 16 vCPUs (AMD EPYC), summing to 6.0 min.", "r²SCAN relaxation in a fixed cell, 5 runs (cell with vacuum): from 14 s (25 atoms, 144 k-points, 4 steps) to 61 s (60 atoms, 40 k-points, 5 steps) on 16 vCPUs (Intel Xeon), summing to 2.6 min.", "r²SCAN single point, 5 runs (cell with vacuum): from 19 s (25 atoms, 289 k-points) to 65 s (60 atoms, 84 k-points) on 16 vCPUs (Intel Xeon), summing to 3.7 min.", "r²SCAN single point, 4 runs: from 16 s (5 atoms, 6,069 k-points) to 1.8 min (10 atoms, 2,940 k-points) on 4 vCPUs (Intel Xeon), summing to 3.8 min.", "Together these used 3.6 vCPU-hours.", "These runs were for 5 cuts of its faces together."]}}